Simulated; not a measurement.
{"material": "amorphous Al₆₆Li₃₄ oxide", "family": "silicate glasses and oxynitrides", "design": {"base": "Al", "second": "Li", "second_percent": 34, "third": null, "third_percent": 0, "fourth": null, "fourth_percent": 0, "nitrogen": 0}, "nominal_atomic_percent": {"Al": 30.56, "Li": 15.74, "O": 53.7}, "method": "One cell of this glass, which learned potentials quenched from the melt and DFT then relaxed. One cell's values scatter about the glass's. Springs kept the hot anions from pairing. So fast a quench leaves more disorder than a real glass has, and the composition may really crystallise or unmix. VASP then calculated the cells in r²SCAN+rVV10 at one k-point, without spin. A cell counts as relaxed if no force is over 0.15 eV/Å. A learned potential proposes how the ions follow a strain or a field, and directions in which it slides are pinned. That can leave one cell's modulus a fifth too high. The moduli are Voigt's averages, an upper bound. Neighbours are counted within 1.32 times the cation's usual distance to its three nearest anions, and their means are over the cations. The mean bond length averages each kind of bond's median. The formation energy is from the elements' crystals and molecules, whose runs had their own cutoff and k-meshes, with no correction. The electrons' responses are plain r²SCAN's. The spectrum is of independent electrons on a finer mesh, with the empty bands raised by HSE06's shift. Tauc's line is fitted where α is 30,000 to 200,000 per cm, and no gap is given where it ends well below the cells' lowest transitions. The index is at 633 nm, from ε∞ in a finite field, with that spectrum's dispersion.", "check_against_measurements": {"summary": "Against measurements on dense films and bulk glasses of oxides and oxynitrides, this method's mean error, and its root-mean-square error in a change, were: density 1% low and 5% (45 cases); Young's modulus 18% low and 21% (29 cases); index 1% high and 3% (34 cases); dielectric constant κ 3% low and 37% (76 cases); Tauc gap 13% low and 23% (31 cases, and 1 with no value). Over amorphous materials of all sorts, they were 1% high and 2% for 50 bond lengths, and 1% high and 13% for 53 coordination numbers. No formation energy or thermal conductivity was compared.", "properties": {"density": {"bar": "met", "least_change_taken_as_resolved": "12%"}, "Young's modulus": {"bar": "missed, with an error in a change of 21% (23% among films), against a bar of 11% and 64% for predicting no change", "least_change_taken_as_resolved": "26%"}, "refractive index": {"bar": "missed, with an error in a change of 4.1% among films, against a bar of 3.5% and 19% for predicting no change", "least_change_taken_as_resolved": "7%"}, "dielectric constant κ": {"bar": "missed, with an error in a change of 37% (45% among films), against a bar of 15% and 90% for predicting no change", "least_change_taken_as_resolved": "57%"}, "Tauc gap": {"bar": "missed, with an error in a change of 23%, against a bar of 9% and 39% for predicting no change", "least_change_taken_as_resolved": "26%"}, "mean bond length": {"bar": "missed, with an error in a change of 2.7% among films, against a bar of 2% and 22% for predicting no change", "least_change_taken_as_resolved": "4%"}, "mean coordination number": {"bar": "missed, with an error in a change of 13% (15% among films), against a bar of 10% and 69% for predicting no change", "least_change_taken_as_resolved": "17%"}}}, "atoms_in_the_cell": {"Al": 30, "Li": 16, "O": 53}, "density_g_per_cm3": 2.74, "youngs_modulus_gpa": 120.542, "mean_coordination": 4.239, "mean_bond_length_angstrom": 1.857, "formation_energy_ev_per_atom": -3.016, "static_dielectric_constant": 8.343, "refractive_index": 1.631, "tauc_gap_ev": 5.682, "bulk_modulus_gpa": 85.563, "shear_modulus_gpa": 47.637, "electronic_dielectric_constant": 2.619, "hse06_gap_between_levels_at_gamma_ev": 5.616, "failures": [], "structure_from_the_learned_potential": {"cubic_cell_side_angstrom": 10.232, "positions_angstrom": {"Al": [[6.711, 2.035, 9.437], [9.541, 3.033, 4.415], [4.083, 6.526, 3.617], [7.128, 9.866, 1.546], [8.487, 1.05, 6.702], [9.237, 4.001, 7.221], [4.202, 8.325, 1.526], [7.086, 5.583, 8.71], [6.065, 0.544, 7.341], [9.898, 0.379, 10.013], [2.243, 4.399, 7.505], [2.146, 3.581, 0.215], [7.101, 2.707, 2.167], [1.463, 7.982, 3.673], [2.872, 6.363, 9.616], [7.926, 8.022, 7.205], [6.608, 0.104, 4.072], [1.967, 8.73, 9.154], [2.588, 0.65, 0.76], [9.332, 3.265, 10.008], [4.77, 3.938, 3.676], [6.545, 6.947, 1.126], [0.337, 8.972, 7.174], [6.909, 5.734, 5.681], [5.207, 8.351, 5.737], [9.896, 6.068, 5.369], [8.685, 7.76, 3.012], [3.657, 2.321, 5.799], [1.037, 0.73, 5.108], [5.01, 4.33, 0.483]], "Li": [[4.412, 1.611, 2.362], [4.663, 9.36, 9.172], [0.264, 10.115, 2.721], [4.394, 5.493, 6.55], [0.027, 6.377, 8.349], [5.824, 3.326, 7.413], [3.999, 1.973, 8.812], [3.244, 10.123, 7.119], [3.47, 9.753, 3.652], [8.835, 5.124, 3.069], [0.951, 2.318, 2.143], [7.272, 9.225, 9.349], [1.954, 4.841, 4.53], [2.532, 7.132, 6.376], [1.372, 1.645, 8.059], [10.117, 7.307, 0.824]], "O": [[1.247, 7.075, 9.699], [4.77, 1.779, 7.029], [0.096, 4.568, 4.386], [8.388, 10.093, 0.435], [8.583, 6.622, 4.272], [10.032, 0.13, 6.252], [5.905, 0.511, 9.254], [3.32, 4.954, 0.369], [3.149, 3.986, 6.078], [0.469, 3.761, 0.738], [2.783, 0.14, 9.313], [6.131, 5.634, 0.008], [0.562, 4.824, 7.284], [7.8, 2.649, 0.53], [4.131, 7.047, 5.319], [2.047, 8.627, 7.353], [4.339, 2.311, 4.175], [5.177, 9.413, 4.336], [7.119, 0.804, 5.544], [2.252, 1.333, 6.185], [8.565, 4.437, 8.862], [5.386, 3.182, 9.472], [0.855, 0.535, 1.083], [1.244, 6.831, 4.962], [0.1, 8.15, 2.577], [7.348, 2.046, 7.793], [8.224, 3.284, 3.291], [5.565, 3.622, 2.042], [8.488, 5.219, 6.251], [1.674, 9.634, 4.206], [6.045, 8.665, 0.825], [4.999, 9.318, 7.167], [7.805, 9.746, 7.56], [9.605, 7.561, 6.798], [3.75, 10.04, 1.765], [6.15, 5.175, 7.284], [2.901, 2.325, 1.164], [6.765, 7.519, 5.977], [9.286, 2.601, 6.143], [8.199, 6.828, 1.595], [3.405, 4.953, 3.381], [0.247, 9.376, 8.924], [9.869, 1.876, 9.061], [2.984, 7.722, 2.809], [0.309, 1.704, 3.841], [3.081, 5.881, 7.961], [5.864, 4.987, 4.529], [7.648, 7.236, 8.739], [6.475, 1.049, 2.469], [5.206, 6.896, 2.271], [3.576, 7.931, 10.079], [2.321, 3.156, 8.747], [7.746, 9.258, 3.132]]}}, "structure_relaxed_by_dft": {"cubic_cell_side_angstrom": 10.233, "positions_angstrom": {"Al": [[6.711, 2.034, 9.437], [9.541, 3.032, 4.415], [4.08, 6.532, 3.612], [7.128, 9.866, 1.545], [8.486, 1.049, 6.7], [9.247, 3.998, 7.226], [4.206, 8.333, 1.526], [7.086, 5.578, 8.712], [6.072, 0.54, 7.34], [9.9, 0.379, 10.012], [2.248, 4.402, 7.508], [2.147, 3.589, 0.224], [7.097, 2.705, 2.165], [1.462, 7.981, 3.677], [2.876, 6.369, 9.62], [7.924, 8.025, 7.202], [6.598, 0.11, 4.072], [1.967, 8.735, 9.149], [2.595, 0.653, 0.76], [9.329, 3.271, 10.018], [4.774, 3.942, 3.671], [6.543, 6.946, 1.125], [0.339, 8.972, 7.169], [6.928, 5.735, 5.669], [5.209, 8.345, 5.74], [9.894, 6.067, 5.374], [8.675, 7.758, 3.023], [3.658, 2.32, 5.797], [1.032, 0.733, 5.11], [5.009, 4.33, 0.478]], "Li": [[4.413, 1.619, 2.36], [4.675, 9.35, 9.173], [0.265, 10.118, 2.725], [4.406, 5.49, 6.542], [10.226, 6.379, 8.367], [5.833, 3.321, 7.395], [4.0, 1.973, 8.808], [3.256, 10.137, 7.131], [3.469, 9.744, 3.654], [8.842, 5.118, 3.065], [0.954, 2.318, 2.142], [7.274, 9.217, 9.352], [1.956, 4.844, 4.528], [2.536, 7.129, 6.388], [1.374, 1.643, 8.064], [10.108, 7.307, 0.829]], "O": [[1.25, 7.082, 9.699], [4.768, 1.766, 7.023], [0.092, 4.568, 4.387], [8.394, 10.098, 0.441], [8.567, 6.612, 4.281], [10.028, 0.129, 6.248], [5.912, 0.508, 9.255], [3.326, 4.958, 0.37], [3.147, 3.983, 6.079], [0.467, 3.764, 0.746], [2.781, 0.145, 9.311], [6.134, 5.631, 0.012], [0.566, 4.829, 7.286], [7.796, 2.654, 0.53], [4.127, 7.05, 5.313], [2.049, 8.637, 7.35], [4.35, 2.315, 4.178], [5.176, 9.408, 4.339], [7.118, 0.806, 5.544], [2.246, 1.339, 6.183], [8.567, 4.438, 8.867], [5.385, 3.179, 9.473], [0.862, 0.527, 1.077], [1.239, 6.829, 4.964], [0.091, 8.146, 2.593], [7.349, 2.043, 7.792], [8.223, 3.276, 3.292], [5.562, 3.617, 2.035], [8.496, 5.218, 6.263], [1.663, 9.636, 4.208], [6.049, 8.664, 0.821], [5.008, 9.312, 7.171], [7.804, 9.747, 7.556], [9.602, 7.565, 6.788], [3.759, 10.048, 1.762], [6.159, 5.173, 7.28], [2.898, 2.329, 1.173], [6.764, 7.515, 5.981], [9.289, 2.599, 6.146], [8.197, 6.829, 1.599], [3.409, 4.958, 3.37], [0.246, 9.383, 8.915], [9.868, 1.881, 9.069], [2.985, 7.739, 2.812], [0.301, 1.699, 3.838], [3.086, 5.882, 7.965], [5.869, 4.988, 4.526], [7.654, 7.232, 8.735], [6.477, 1.048, 2.467], [5.205, 6.905, 2.272], [3.578, 7.938, 10.081], [2.321, 3.163, 8.757], [7.733, 9.255, 3.135]]}}, "run_times": ["melt and quench on the learned potential PET-MAD-S 1.6 (with VASP's single points, to correct its pressure), 6 runs (99 to 100 atoms): 3,180 to 6,664 s each on 4 vCPUs (AMD EPYC, Intel Xeon).", "r²SCAN+rVV10 relaxation in VASP, 6 runs (99 to 100 atoms): 237 to 460 s each on 16 vCPUs (AMD EPYC, Intel Xeon).", "r²SCAN response to a field in VASP, 4 runs (99 to 100 atoms): 668 to 732 s each on 16 vCPUs (AMD EPYC, Intel Xeon).", "r²SCAN+rVV10 force constants in VASP, 4 runs (99 to 100 atoms): 411 to 648 s each on 16 vCPUs (AMD EPYC, Intel Xeon).", "r²SCAN+rVV10 elastic constants in VASP, 6 runs (99 to 100 atoms): 568 to 1,520 s each on 16 vCPUs (AMD EPYC).", "HSE06 levels in VASP, 4 runs (99 to 100 atoms): 69 to 131 s each on 16 vCPUs (AMD EPYC, Intel Xeon).", "r²SCAN optical spectrum in VASP, 4 runs (99 to 100 atoms): 365 to 570 s each on 16 vCPUs (AMD EPYC, Intel Xeon)."]}